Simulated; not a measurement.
{"formula": "Ag2PbMgF6", "space_group": "P2_1/c", "property": "orbital make-up of the electronic states", "method": {"name": "r²SCAN, with Löwdin's projections of the states", "program": "our DFT code", "known_error": "In our tests on 61 crystals, our DFT code and VASP agreed within 0.05 eV on a centre and 1 point on a share nine times in ten, but another choice of orbitals often changes a share by 10 to 60% of itself, and typically moves a centre by 0.1 eV, or by 0.3 for an early metal's d and 0.7 for a metal's p."}, "notes": ["Our DFT code projects the states on free atoms' orbitals, made orthogonal by Löwdin's method, and our own script averages over energy, so counts and shares are approximate.", "A shell's centre is the mean energy of the middle 80% of its filled states, over all its element's atoms, and its marks are the means around their 10% and 90% points. Its count includes its share of the bonds, so a formally empty shell has one too.", "What a shell has below the lowest energy that is counted, as in the 2s bands of N, O and F, is left out, so its count can be short.", "Energies are from the valence-band top, and states are counted down to −12 eV, or −17 for Pb 6s. A shell may have gaps between its marks, so its centre is a mean and needn't be a level. Weight in a distant band can pull a mark far out, and the centre too.", "The shares of the highest filled and the lowest empty state are means over any states that are degenerate with them. Those within 0.3 eV can differ, since a flatter band nearby can outweigh that state.", "These states are calculated without spin–orbit coupling, which would split Pb 6p.", "The remaining notes are on the crystal's structure and ground state.", "r²SCAN puts Cu's and Ag's filled d levels too high, so such a compound's gap is typically 1 to 2 eV too narrow, and can close.", "With spin–orbit coupling a gap in r²SCAN is usually too narrow, so it needn't be nearer the real one than the gap without."], "caution": "Some of these results are doubtful; see the notes after them.", "values": {"filled_shells": {"Ag 4d": {"electrons_per_atom": 9.9, "centre_eV": -0.74, "lower_mark_eV": -2.5, "upper_mark_eV": -0.2}, "Pb 6s": {"electrons_per_atom": 1.9, "centre_eV": -5.08, "lower_mark_eV": -7.2, "upper_mark_eV": -0.8}, "Pb 6p": {"electrons_per_atom": 0.7, "centre_eV": -4.15, "lower_mark_eV": -4.9, "upper_mark_eV": -2.6}, "F 2p": {"electrons_per_atom": 5.7, "centre_eV": -3.49, "lower_mark_eV": -4.6, "upper_mark_eV": -1.7}}, "shares_within_0.3_eV_of_the_valence_band_top_percent": {"Ag 4d": 77, "F 2p": 21, "Pb 6s": 1, "the rest": 1}, "shares_within_0.3_eV_of_the_conduction_band_bottom_percent": {"Pb 6p": 29, "F 2p": 12, "Pb 6s": 4, "Ag 4d": 1, "the rest": 55}, "shares_of_the_highest_filled_state_percent": {"Ag 4d": 75, "F 2p": 24, "the rest": 1}, "shares_of_the_lowest_empty_state_percent": {"Pb 6p": 42, "F 2p": 13, "Ag 4d": 1, "the rest": 45}}, "structure": {"cell": {"a": 5.799, "b": 5.988, "c": 10.087, "beta": 124.23}, "sites": [["Ag", "4e", 0.2729, 0.0658, 0.7509], ["Pb", "2a", 0, 0, 0], ["Mg", "2d", 0.5, 0, 0.5], ["F", "4e", 0.1538, 0.0519, 0.2805], ["F", "4e", 0.2897, 0.6717, 0.0661], ["F", "4e", 0.4117, 0.2201, 0.0704]], "relaxed_in": "r²SCAN", "starting_structure": "a calculated one from the Alexandria database"}, "ground_state": {"method": "r²SCAN", "program": "our DFT code", "energy_above_hull_meV_per_atom": 41, "magnetic_order": "none"}, "notes_on_the_results": {"notes": ["The rest of the states lies in shells that aren't named, such as most elements' outer s, or in no orbital, as between the atoms. At the conduction-band bottom it is so large that the named shells are a poor description. Most metals' empty p shells aren't projected on, so their neighbours' counts and shares take in part of that weight."]}, "run_times": {"this_property": ["Our DFT code, r²SCAN single point with density of states (20 atoms, 75 k-points, 700-point k-mesh for the density of states): 57 s on 16 vCPUs (Intel Xeon)."]}}